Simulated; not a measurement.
{"formula": "TiSi2", "space_group": "Fddd", "property": "dilute substitutional solute", "of": {"solute": "Au"}, "method": {"name": "r²SCAN supercell, relaxed in a fixed cell and corrected for its strain", "program": "dft", "known_error": "In pure non-magnetic metals, plain r²SCAN missed 22 measured heats of solution by 0.13 eV on average and up to 0.5, 32 changes of volume by 0.6 Å³ and up to 3.8, with transition metals' the worst, and 18 bindings with a vacancy by 0.07 eV and up to 0.2, and all three heats at saturation were 0.3 to 0.7 eV too high; no compound was checked."}, "notes": ["One atom of Au took the place of one of Ti or Si in a supercell of 48 atoms that repeats every 9.5 Å, and the atoms were relaxed in the fixed cell. Each of two unlike sites was calculated.", "No site between the atoms was calculated. Each relaxation kept its starting symmetry, so a lower form with less would have been missed. Zero-point motion and the entropy of vibrations are left out.", "The remaining notes are on the crystal's structure and ground state.", "A real form can lie above another if it is made at high pressure or temperature. DFT can also misrank two forms, as r²SCAN puts rutile above anatase, and hcp Co above bcc."], "structure": {"origin_choice": 2, "cell": {"a": 4.777, "b": 8.229, "c": 8.523}, "sites": [["Ti", "8a", 0.125, 0.125, 0.125], ["Si", "16f", 0.125, 0.4624, 0.125]], "relaxed_in": "r²SCAN", "starting_structure": "a measured one from the Crystallography Open Database"}, "values": {"replaces": "Ti", "heat_of_solution_from_its_element_eV": 1.5, "chemical_potential_of_the_replaced_atom_for_that_heat_from_its_element_eV": -1.59, "heat_of_solution_at_saturation_eV": 1.53, "change_of_volume_Å3_per_solute_atom": 3.5}, "ground_state": {"method": "r²SCAN", "program": "dft", "energy_above_hull_meV_per_atom": 23, "magnetic_order": "none"}, "notes_on_the_results": {"notes": ["Its heat of solution on Ti is 1.50 eV, counted from fcc Au (space group Fm-3m). That is for the growth of the host that favours the solute most, with a chemical potential, counted from the element at 0 K, of −1.59 eV for Ti, in equilibrium with elemental Si. It would be 1.75 eV on Si, in the growth that favours each. At saturation the heat on Ti is 1.53 eV, with chemical potentials, counted from the elements at 0 K, of −0.02 eV for Au and −1.59 eV for Ti, in equilibrium with elemental Si and solid Au₄Si from OQMD. The higher that is, the less dissolves.", "Relaxing moves the nearest atoms: 10 Si by 0.13 Å outwards on average. By the cell's stress and the host's bulk modulus, each atom of Au would swell the crystal by 3.5 Å³, or 25% of a mean atom's volume. No moment was put on the solute.", "The remaining notes are on the crystal's structure and ground state.", "The crystal lies 23 meV per atom above another structure of this formula, one from the Materials Project in space group Cmcm."]}, "run_times": {"this_property": ["Choice of a supercell: 3 s on 16 vCPUs (Intel Xeon).", "r²SCAN single point, 3 runs (6 atoms, 12×12×12 k-mesh): 8 to 13 s each on 4 vCPUs, summing to 33 s.", "r²SCAN single point, 4 runs (48 atoms): from 30 s (3×3×3 k-mesh, spin-polarised) to 97 s (6×6×6 k-mesh) on 16 vCPUs (AMD EPYC), summing to 3.9 min.", "r²SCAN relaxation in a fixed cell, 4 runs (48 atoms, 3×3×3 k-mesh): from 17 s (4 steps) to 29 s (5 steps) on 16 vCPUs (AMD EPYC), summing to 99 s.", "Together these used 92 vCPU-minutes.", "Its runs, timed or not, include those on the perfect crystal, but not any shared ones behind its elements' energies and its competing phases."]}}